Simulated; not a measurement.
{"formula": "CsGaS2", "space_group": "C2/c", "property": "Seebeck coefficient against doping and temperature", "of": {"carriers": "holes"}, "method": {"name": "Boltzmann equation at a constant relaxation time, on r²SCAN's bands with spin–orbit coupling and without rVV10", "program": "The DFT code and BoltzTraP2 26.3.1", "known_error": "In our only tests with gaps over 1 eV in r²SCAN, on three oxides and TiCoSb, whose gaps reach 2.2 eV, it fell short of all 14 measured coefficients, typically by a third."}, "notes": ["BoltzTraP2 interpolated the bands from 444 k-points that symmetry leaves distinct, and misses further points near the edges by about 1 meV.", "Each mass is that of one parabolic band with as many holes and the same conductivity or Seebeck coefficient.", "The values without an axis are for grains of all orientations side by side. In so low a symmetry the axes are the conductivity's principal ones, which are found anew at each doping and temperature.", "While one sign of carrier conducts, the coefficient depends on how the relaxation time changes with energy, and not on its length. The second set of values has scattering in proportion to the density of states, which in doped crystals missed measurements by more, nearly always falling short, and sometimes had the wrong sign.", "Doping only moves the Fermi level in the static crystal's bands, which is crude at 10²¹ per cm³. Phonon drag and polarons are left out, and whether the crystal can be so doped or so heated isn't calculated.", "The remaining notes are on the crystal's structure and ground state.", "A real form can lie above another if it is made at high pressure or temperature. DFT can also misrank two forms, as r²SCAN puts rutile above anatase, and hcp Co above bcc.", "The gap in r²SCAN+rVV10 is typically 20 to 30% too narrow, by our tests."], "caution": "Some of these results are doubtful; see the notes after them.", "structure": {"cell": {"a": 7.338, "b": 12.148, "c": 5.9, "beta": 113.45}, "sites": [["Cs", "4e", 0, 0.1443, 0.25], ["Ga", "4e", 0, 0.5033, 0.25], ["S", "8f", 0.1829, 0.3983, 0.0956]], "relaxed_in": "r²SCAN+rVV10", "starting_structure": "a measured one from the Crystallography Open Database"}, "values": {"net_doping_per_cm3": [1e+18, 1e+19, 1e+20, 1e+21], "seebeck_coefficient_microvolt_per_K": {"300 K": [670, 471, 274, 96], "600 K": [754, 556, 358, 172], "900 K": [808, 609, 412, 220]}, "seebeck_coefficient_with_scattering_by_density_of_states_microvolt_per_K": {"300 K": [637, 439, 244, 52], "600 K": [702, 504, 306, 112], "900 K": [754, 556, 358, 166]}, "seebeck_coefficient_by_axis_microvolt_per_K": {"best conducting": {"300 K": [667, 468, 270, 83], "600 K": [736, 538, 340, 151], "900 K": [787, 589, 391, 200]}, "second": {"300 K": [666, 468, 271, 94], "600 K": [751, 552, 355, 169], "900 K": [801, 603, 405, 212]}, "third": {"300 K": [744, 547, 358, 206], "600 K": [860, 661, 463, 261], "900 K": [887, 689, 490, 289]}}, "conductivity_over_relaxation_time_1e18_per_ohm_m_s": {"300 K": [0.01, 0.1, 1.0, 8.7], "600 K": [0.0079, 0.079, 0.78, 6.9], "900 K": [0.0061, 0.061, 0.6, 5.6]}, "conductivity_over_relaxation_time_by_axis_1e18_per_ohm_m_s": {"best conducting": {"300 K": [0.016, 0.16, 1.6, 14], "600 K": [0.012, 0.12, 1.1, 9.7], "900 K": [0.0083, 0.083, 0.82, 7.2]}, "second": {"300 K": [0.013, 0.13, 1.3, 11], "600 K": [0.0097, 0.097, 0.96, 8.4], "900 K": [0.0074, 0.074, 0.73, 6.6]}, "third": {"300 K": [0.0012, 0.012, 0.12, 1.9], "600 K": [0.0022, 0.022, 0.22, 2.6], "900 K": [0.0026, 0.026, 0.27, 2.8]}}, "fermi_level_below_the_valence_band_top_eV": {"300 K": [-0.14, -0.08, -0.02, 0.07], "600 K": [-0.34, -0.22, -0.1, 0.04], "900 K": [-0.57, -0.39, -0.21, -0.02]}, "conductivity_mass_in_electron_masses": {"300 K": [2.8, 2.8, 2.8, 3.2], "600 K": [3.6, 3.6, 3.6, 4.1], "900 K": [4.6, 4.6, 4.7, 5.1]}, "seebeck_mass_in_electron_masses": {"300 K": [3.9, 3.9, 3.8, 3.4], "600 K": [3.8, 3.8, 3.8, 3.8], "900 K": [3.8, 3.8, 3.8, 3.8]}, "highest_power_factor_over_relaxation_time_1e10_W_per_m_K2_s": {"300 K": 9.8, "600 K": 20, "900 K": 27}, "doping_at_that_power_factor_per_cm3": {"300 K": 4e+20, "600 K": 1e+21, "900 K": 1e+21}, "seebeck_coefficient_at_that_power_factor_microvolt_per_K": {"300 K": 167, "600 K": 172, "900 K": 220}, "gap_of_these_bands_eV": 3.78}, "ground_state": {"method": "r²SCAN+rVV10", "program": "dft", "energy_above_hull_meV_per_atom": 26, "magnetic_order": "none"}, "notes_on_the_results": {"notes": ["The bands have a gap of 3.78 eV, against a gap of 3.78 eV without spin–orbit coupling.", "Within 0.3 eV of their top, the valence bands have maxima at Γ (one valley), at a point near k = (0.02, 0.02, −0.17) (2 valleys, 0.14 eV lower) and at Γ (one valley, 0.21 eV lower). Here k is in the reciprocal axes of the conventional cell. Valleys with a barrier of under 15 meV between them count as one.", "The highest power factor is sought among the dopings of 10¹⁷ to 10²¹ per cm³ that give the coefficient the carriers' own sign, and leave the Fermi level within 0.5 eV of the gap. At 600 and 900 K it is still rising at one of those limits.", "The remaining notes are on the crystal's structure and ground state.", "The crystal lies 26 meV per atom above another structure of this formula, one from OQMD in space group C2/c too but with its atoms arranged differently."]}, "run_times": {"this_property": ["r²SCAN single point, 2 runs (8 atoms): 7 s (36 k-points) and 11 s (160 k-points) on 4 vCPUs (AMD EPYC).", "r²SCAN single point with band energies, 2 runs (8 atoms, 36 k-points): 10 s (bands at 56 k-points) and 12 s (bands at 98 k-points) on 4 vCPUs (AMD EPYC).", "r²SCAN+SOC single point with band energies, 3 runs (8 atoms, 36 k-points): from 11 s (bands at 53 k-points) to 28 s (bands at 246 k-points) on 16 vCPUs, summing to 61 s.", "BoltzTraP2, band interpolation and Boltzmann transport (8 atoms, 10 bands, 444 irreducible k-points): 9 s on 4 vCPUs (AMD EPYC).", "BoltzTraP2, band interpolation and search for valleys (8 atoms, 10 bands, 444 irreducible k-points): 5 s on 4 vCPUs (AMD EPYC).", "Together these used 20 vCPU-minutes."]}}